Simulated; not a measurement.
{"material": "Al0.67Sc0.33N with Zn on 8.33% of the cation sites and Hf on 8.33% of the cation sites, stress-free", "wanted": "its permittivity, stiffness and piezoelectric constants", "series": ["Wurtzites with 4 Zn on cation sites and 4 Hf on cation sites, in a cell of 48 formula units, stress-free: the host changes", "Al0.67Sc0.33N with 4 X on cation sites and 4 Hf on cation sites, in a cell of 48 formula units, stress-free: the element X changes", "Al0.67Sc0.33N with 4 Zn on cation sites and 4 X on cation sites, in a cell of 48 formula units, stress-free: the element X changes", "Al0.67Sc0.33N with n Zn on cation sites and n Hf on cation sites, in a cell of 48 formula units, stress-free: the number n changes"], "method": "Plane-wave PAW DFT in our DFT code, at 0 K, in a neutral periodic cell of 48 formula units, Al24Sc16Hf4Zn4N48, with a smooth cutoff centred at 570 eV (510 in HSE06). Structures were searched with the learned potential PET-MAD, and relaxed on the forces of r²SCAN+rVV10. The cations are in one fixed quasi-random arrangement. The cell's a and c are relaxed, and it keeps its hexagonal shape. Values in r²SCAN, PBEsol, LDA and HSE06 are each relaxed again in that functional, on its own lattice. Gaps are between the last filled and the first empty level on four k-points that include Γ, after a search for lower electronic states. Optical permittivities and Born charges are by perturbation theory, on k-points that our DFT code refines. The ions' harmonic response, the stiffness and the Berry phases are by finite differences on the k-point (¼, ¼, ¼), and in HSE06 on those four points.", "definitions": "Permittivities are relative and at fixed strain, stiffnesses are at fixed field, and piezoelectric constants are the proper ones. All are those of one domain, with no part from moving walls, hopping defects or a change of phase. Axis 3 is c, from a cation to the anion that it bonds along c, and the tensors are averaged about it. d33f = e33/C33 and e31f = e31 − e33·C13/C33 are a clamped film's, kt² = e33²/(e33² + ε₀·ε33·C33), and the sound speed is the longitudinal one at open circuit. The effective polar frequency is that at which one vibration with all the Born charges' strength would give the ions' part of the permittivity. The shifts are means along axis 3, for a field or a strain along it, and linearity is tested only there. Coordinations are Hoppe's effective ones.", "known_errors": ["Mean errors of r²SCAN+rVV10 against measurements at room temperature, with marks that were set beforehand: undoped wurtzites' stiffness, 5% on 15 values (mark 10%); undoped wurtzites' piezoelectric constants, 17% on 6 values (mark 20%); undoped wurtzites' static permittivity, 8% on 5 values (mark 15%); AlScN's stiffness, 5% on 14 values (mark 10%) and 8% on 6 changes with doping (mark 50%); AlScN's piezoelectric constants e, 10% on 11 values (mark 20%) and 22% on 2 changes with doping (mark 50%); AlScN's piezoelectric constants d, 13% on 7 values (mark 30%); d33 in wurtzite alloys other than AlScN, 57% on 4 values (mark 30%), which misses; their gain in d33, 37% on 6 changes with doping (mark 50%); AlN alloys' coupling, 36% on 7 values (mark 30%) and 65% on 2 changes with doping (mark 50%), which misses; AlN alloys' sound speed, 6% on 5 values (mark 7%) and 20% on 3 changes with doping (mark 50%); AlN alloys' static permittivity, 19% on 8 values (mark 20%); wurtzites' optical permittivity, 12% on 11 values (mark 10%) and 37% on 5 changes with doping (mark 50%), which misses.", "For AlN and its alloys alone, the sizes were off by these amounts: static permittivity −35 to +15% (9 values); constants e −13 to +24% (14 values); constants d −22 to +28% (9 values); coupling −4 to +94% (7 values); stiffness −16 to +14% (19 values); optical permittivity −6 to −3% (3 values).", "Most alloys' measured values are films' or resonators', and laboratories differ by up to about half, so that error may not all be the method's. Strained films, GaN's piezoelectric constants and hosts other than AlN, GaN and ZnO weren't checked against measurements.", "Against denser k-meshes, in three alloys, the semilocal permittivities, stiffnesses and e33 moved by 0.2% at most, and the shears' e by under 2%.", "In 8 polar cells VASP, along our DFT code's patterns of shifts, differed on average by 12.6% in the ions' part of ε33, 1.2% in e33 and 0.3% in C33.", "In 12 nitride alloys, the standard deviation between two or three quasi-random arrangements was 0 to 8% in e33, 1 to 12% in d33f and 0 to 5% in ε33."], "doubts": ["Some of these results are doubtful; see the notes after them."], "phases": {"wurtzite": {"static_permittivity_33": {"r²SCAN+rVV10": 15.92, "r²SCAN": 15.72, "PBEsol": 18.02, "LDA": 19.23, "HSE06": 15.7}, "static_permittivity_11": {"r²SCAN+rVV10": 10.12, "r²SCAN": 10.17, "PBEsol": 10.72, "LDA": 10.54, "HSE06": 9.89}, "optical_permittivity_33": {"r²SCAN+rVV10": 5.71, "r²SCAN": 5.68, "PBEsol": 6.33, "LDA": 6.34, "HSE06": 5.36}, "optical_permittivity_11": {"r²SCAN+rVV10": 5.37, "r²SCAN": 5.34, "PBEsol": 5.87, "LDA": 5.87, "HSE06": 5.05}, "e33_C_per_m2": {"r²SCAN+rVV10": 3.17, "r²SCAN": 3.01, "PBEsol": 3.64, "LDA": 4.24, "HSE06": 3.17}, "e31_C_per_m2": {"r²SCAN+rVV10": -0.76, "r²SCAN": -0.71, "PBEsol": -0.82, "LDA": -0.93, "HSE06": -0.73}, "e15_C_per_m2": {"r²SCAN+rVV10": -0.21, "r²SCAN": -0.2, "PBEsol": -0.2, "LDA": -0.19, "HSE06": -0.2}, "d33_pm_per_V": {"r²SCAN+rVV10": 47.0, "r²SCAN": 39.7, "PBEsol": 93.7, "LDA": 214.4, "HSE06": 46.3}, "d31_pm_per_V": {"r²SCAN+rVV10": -16.3, "r²SCAN": -13.8, "PBEsol": -31.6, "LDA": -70.6, "HSE06": -15.9}, "d15_pm_per_V": {"r²SCAN+rVV10": -2.2, "r²SCAN": -2.1, "PBEsol": -2.1, "LDA": -1.8, "HSE06": -2.0}, "d33f_pm_per_V": {"r²SCAN+rVV10": 19.53, "r²SCAN": 17.85, "PBEsol": 27.89, "LDA": 36.42, "HSE06": 19.68}, "e31f_C_per_m2": {"r²SCAN+rVV10": -3.43, "r²SCAN": -3.08, "PBEsol": -4.61, "LDA": -6.28, "HSE06": -3.38}, "thickness_coupling_kt2_percent": {"r²SCAN+rVV10": 30.5, "r²SCAN": 27.8, "PBEsol": 38.9, "LDA": 47.6, "HSE06": 31.0}, "C33_GPa": {"r²SCAN+rVV10": 163, "r²SCAN": 168, "PBEsol": 130, "LDA": 116, "HSE06": 161}, "C11_GPa": {"r²SCAN+rVV10": 285, "r²SCAN": 284, "PBEsol": 273, "LDA": 289, "HSE06": 287}, "C12_GPa": {"r²SCAN+rVV10": 155, "r²SCAN": 149, "PBEsol": 155, "LDA": 170, "HSE06": 151}, "C13_GPa": {"r²SCAN+rVV10": 137, "r²SCAN": 133, "PBEsol": 136, "LDA": 147, "HSE06": 135}, "C44_GPa": {"r²SCAN+rVV10": 98, "r²SCAN": 97, "PBEsol": 96, "LDA": 105, "HSE06": 100}, "sound_speed_along_c_km_per_s": {"r²SCAN+rVV10": 7.32, "r²SCAN": 7.34, "PBEsol": 6.98, "LDA": 7.01, "HSE06": 7.32}, "gap_eV": {"r²SCAN+rVV10": 2.52, "r²SCAN": 2.55, "PBEsol": 2.16, "LDA": 2.07, "HSE06": 3.42}, "lattice_constants_A": {"r²SCAN+rVV10": [3.334, 4.965], "r²SCAN": [3.335, 4.995], "PBEsol": [3.347, 4.904], "LDA": [3.334, 4.799], "HSE06": [3.338, 4.971]}, "what_explains_them_in_r²SCAN+rVV10": {"c_over_a": 1.489, "mean_u": 0.4041, "least_and_most_buckling_of_a_column_A": [0.31, 0.62], "volume_per_cation_site_A3": 23.9, "density_g_per_cm3": 4.364, "by_element": {"Al": {"coordination": 3.9, "bond_A": 1.906, "bader_charge_e": 2.49, "born_charge_11_33_e": [2.69, 2.79], "shift_against_N_pm_per_MV_per_cm": 0.33, "shift_against_N_pm_per_percent_of_strain": 1.4}, "Sc": {"coordination": 4.0, "bond_A": 2.085, "bader_charge_e": 1.88, "born_charge_11_33_e": [3.03, 3.34], "shift_against_N_pm_per_MV_per_cm": 0.54, "shift_against_N_pm_per_percent_of_strain": 2.39}, "Hf": {"coordination": 4.0, "bond_A": 2.055, "bader_charge_e": 2.33, "born_charge_11_33_e": [3.61, 4.38], "shift_against_N_pm_per_MV_per_cm": 0.51, "shift_against_N_pm_per_percent_of_strain": 1.89}, "Zn": {"coordination": 3.9, "bond_A": 2.056, "bader_charge_e": 1.08, "born_charge_11_33_e": [1.9, 2.04], "shift_against_N_pm_per_MV_per_cm": 0.43, "shift_against_N_pm_per_percent_of_strain": 1.19}, "N": {"coordination": 3.8, "bond_A": 1.972, "bader_charge_e": -2.16, "born_charge_11_33_e": [-2.81, -3.04]}}, "largest_shear_stress_that_the_held_shape_leaves_GPa": 0.3, "effective_polar_frequency_11_33_per_cm": [585, 429], "ions'_part_of_the_permittivity_33": {"linear": 10.2, "between fields of ±1 MV/cm": 10.19}, "with_the_ions_clamped": {"e33_C_per_m2": -0.52, "C33_GPa": 342}, "ions'_part_of_e33_C_per_m2": {"linear": 3.69, "between strains of ±0.5%": 3.7}}}}, "changes": {"from": "AlN with Sc on 33.3% of the cation sites, stress-free", "the wurtzite phase's static permittivity along c": {"r²SCAN+rVV10": 2.99, "r²SCAN": 2.83, "PBEsol": 4.11, "LDA": 5.47, "HSE06": 2.92, "methods_agree_on_the_sign": "yes"}, "the wurtzite phase's e33, in C/m²": {"r²SCAN+rVV10": 0.65, "r²SCAN": 0.6, "PBEsol": 0.95, "LDA": 1.39, "HSE06": 0.64, "methods_agree_on_the_sign": "yes"}, "the wurtzite phase's d33 with its plane clamped, in pm/V": {"r²SCAN+rVV10": 7.47, "r²SCAN": 6.53, "PBEsol": 13.37, "LDA": 21.13, "HSE06": 7.51, "methods_agree_on_the_sign": "yes"}, "the wurtzite phase's thickness coupling kt², in %": {"r²SCAN+rVV10": 9.5, "r²SCAN": 8.5, "PBEsol": 14.9, "LDA": 21.2, "HSE06": 9.6, "methods_agree_on_the_sign": "yes"}, "the wurtzite phase's C33, in GPa": {"r²SCAN+rVV10": -46, "r²SCAN": -45, "PBEsol": -55, "LDA": -71, "HSE06": -47, "methods_agree_on_the_sign": "yes"}}, "r²SCAN+rVV10_structure_of_the_wurtzite_phase": {"cell_A": [[10.002, 0.0, 0.0], [0.0, 11.549, 0.0], [0.0, 0.0, 9.931]], "fractional_positions": {"Al": "0.0007 0.0065 0.0042; 0.1651 0.2407 0.0140; 0.9896 0.1555 0.2491; 0.9898 0.0015 0.5035; 0.9945 0.1572 0.7581; 0.1590 0.9295 0.2575; 0.9919 0.5014 0.5014; 0.0014 0.6790 0.7447; 0.1601 0.9215 0.7514; 0.3419 0.1651 0.2580; 0.5068 0.4065 0.2621; 0.5151 0.2472 0.5031; 0.3441 0.4992 0.0175; 0.5017 0.7491 0.0039; 0.5115 0.9197 0.2556; 0.5046 0.7534 0.5000; 0.5013 0.9176 0.7527; 0.8349 0.2415 0.0040; 0.6679 0.1594 0.2575; 0.8263 0.2389 0.5022; 0.6721 0.1562 0.7522; 0.8341 0.9222 0.2568; 0.6694 0.4967 0.4960; 0.8394 0.9256 0.7520", "Sc": "0.1620 0.4153 0.2353; 0.9912 0.5030 0.9987; 0.1600 0.7575 0.0056; 0.1551 0.7577 0.4838; 0.3314 0.9981 0.0036; 0.5033 0.2528 0.0001; 0.3419 0.9945 0.4865; 0.3338 0.1607 0.7406; 0.5013 0.4134 0.7437; 0.3394 0.6767 0.2409; 0.3364 0.5015 0.4800; 0.3304 0.6751 0.7485; 0.6695 0.9988 0.9893; 0.8290 0.4069 0.2535; 0.8345 0.7581 0.9900; 0.6728 0.6703 0.2559", "Hf": "0.1560 0.2441 0.4828; 0.1665 0.4140 0.7580; 0.8330 0.4046 0.7402; 0.6705 0.6739 0.7339", "Zn": "0.9917 0.6760 0.2587; 0.6723 0.9973 0.5061; 0.6602 0.5006 0.0078; 0.8346 0.7581 0.4989", "N": "0.9986 0.0018 0.1940; 0.1643 0.2309 0.2130; 0.9801 0.1603 0.4405; 0.1483 0.4171 0.4527; 0.0006 0.0041 0.6953; 0.1463 0.2450 0.6923; 0.0028 0.1699 0.9498; 0.1782 0.4086 0.9711; 0.9912 0.5037 0.2007; 0.1652 0.7701 0.2171; 0.9924 0.6548 0.4640; 0.1511 0.9376 0.4457; 0.0008 0.5090 0.7051; 0.1572 0.7625 0.7043; 0.0020 0.6673 0.9333; 0.1538 0.9291 0.9426; 0.3378 0.0032 0.2216; 0.5023 0.2455 0.2112; 0.3464 0.1784 0.4555; 0.5148 0.4075 0.4575; 0.3330 0.9873 0.7038; 0.5170 0.2383 0.6971; 0.3221 0.1720 0.9498; 0.4896 0.4225 0.9483; 0.3484 0.4908 0.2151; 0.5081 0.7661 0.1919; 0.3433 0.6769 0.4554; 0.5114 0.9049 0.4422; 0.3265 0.4995 0.6925; 0.5009 0.7638 0.6912; 0.3393 0.6601 0.9712; 0.4948 0.9028 0.9415; 0.6678 0.0027 0.2022; 0.8318 0.2316 0.1935; 0.6684 0.1723 0.4457; 0.8348 0.4082 0.4740; 0.6672 0.9959 0.7200; 0.8350 0.2287 0.6935; 0.6786 0.1724 0.9405; 0.8297 0.3990 0.9451; 0.6568 0.4919 0.2145; 0.8329 0.7680 0.1963; 0.6585 0.6594 0.4712; 0.8420 0.9229 0.4449; 0.6720 0.4986 0.6893; 0.8433 0.7641 0.7173; 0.6546 0.6693 0.9418; 0.8509 0.9315 0.9404"}}, "notes_on_the_results": {"doubts": ["The wurtzite phase's softest strain has a modulus of 62 GPa in r²SCAN+rVV10, 66 GPa in r²SCAN, 36 GPa in PBEsol, 18 GPa in LDA and 63 GPa in HSE06, so the constants d that involve it are uncertain.", "The methods disagree widely on the wurtzite phase's d33 with its plane clamped, in pm/V: from 17.85 to 36.42."]}, "run_times": ["one phase's search with PET-MAD, and its r²SCAN+rVV10 relaxations in our DFT code, 2 runs (96 atoms): 169 to 229 s each on 8 vCPUs (Intel Xeon).", "r²SCAN+rVV10 relaxations and responses to fields and strains, for 1 phase, in our DFT code (96 atoms): 786 s on 16 vCPUs (AMD EPYC).", "the phases relaxed again in r²SCAN, in our DFT code, with steps from PET-MAD (96 atoms): 279 s on 8 vCPUs (Intel Xeon).", "r²SCAN relaxations and responses to fields and strains, for 1 phase, in our DFT code (96 atoms): 853 s on 16 vCPUs (Intel Xeon).", "the phases relaxed again in PBEsol, in our DFT code, with steps from PET-MAD (96 atoms): 52 s on 8 vCPUs (AMD EPYC).", "PBEsol relaxations and responses to fields and strains, for 1 phase, in our DFT code (96 atoms): 361 s on 16 vCPUs (AMD EPYC).", "the phases relaxed again in LDA, in our DFT code, with steps from PET-MAD (96 atoms): 106 s on 8 vCPUs (Intel Xeon).", "LDA relaxations and responses to fields and strains, for 1 phase, in our DFT code (96 atoms): 326 s on 16 vCPUs (AMD EPYC).", "HSE06 relaxations and responses to fields and strains, for 1 phase, in our DFT code (96 atoms): 7,749 s on 16 vCPUs (AMD EPYC)."]}